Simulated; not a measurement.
{"formula": "Sr2EuCu2GaO7", "space_group": "Ima2", "property": "magnetic ground state among collinear orders", "method": {"name": "r²SCAN", "program": "dft", "known_error": "On compounds whose moments are Eu's in our tests, it told rightly whether a magnet has a net moment or is an antiferromagnet in 40 of 65, gave a net moment to 25 of the 51 antiferromagnets, and gave moments to all 6 that have no magnetic order. Its competing phases and elements may have used any of our builds. Put on one zero, their energies agreed within 0.13 meV per atom in nine of ten, but about one magnetic run in fifty ended in another state."}, "notes": ["The moments are spins alone, and a site's is that within a sphere whose radius is about 0.4 of its atom's shortest bond.", "A label such as O2 counts that element's sites, in the structure's order.", "r²SCAN puts Eu's filled 4f levels too high, which narrows the gap of a compound of divalent Eu or closes it, and its volume can be 5% too small. It also binds trivalent Eu too weakly, by about 0.6 eV for each Eu atom beyond its usual error, in our test against measurement.", "Beside the open 4f shell of trivalent Ce, Eu or Yb, the gap in r²SCAN usually opens at the 4f levels, and was 4 to 8 times too narrow in our tests on five oxides."], "caution": "Some of these results are doubtful; see the notes after them.", "structure": {"cell": {"a": 22.982, "b": 5.494, "c": 5.392}, "sites": [["Sr", "8c", 0.1516, 0.0158, 0], ["Eu", "4a", 0, 0, 0.0028], ["Cu", "8c", 0.0735, 0.5009, 0.0031], ["Ga", "4b", 0.25, 0.5701, 0.9616], ["O", "4b", 0.25, 0.6199, 0.6133], ["O", "8c", 0.0643, 0.2485, 0.2519], ["O", "8c", 0.067, 0.7502, 0.7536], ["O", "8c", 0.1766, 0.0436, 0.5255]], "relaxed_in": "r²SCAN", "starting_structure": "a calculated one from the Materials Project"}, "values": {"magnetic_order": "ferrimagnetic", "kind_of_order_is_decided_in_this_method": true, "net_moment_μB_per_formula_unit": 6.0, "magnetisation_T": 0.41, "site_moments_μB": {"Eu": 6.05, "Cu": [0.48, -0.48], "O2": -0.05, "O3": -0.05}, "list_of_orders": [{"order": "the ground state's order (spins opposed in all of the Cu–Cu pairs at 3.42 Å, all at 3.84 Å, none of the Eu–Eu pairs at 3.84 Å and half of the Cu–Eu pairs at 3.19 Å)", "energy_meV_per_magnetic_atom": -57}, {"order": "spins opposed in all of the Cu–Cu pairs at 3.42 Å, all at 3.84 Å, all of the Eu–Eu pairs at 3.84 Å and half of the Cu–Eu pairs at 3.19 Å", "energy_meV_per_magnetic_atom": -54}, {"order": "spins opposed in none of the Cu–Cu pairs at 3.42 Å, all at 3.84 Å, none of the Eu–Eu pairs at 3.84 Å and half of the Cu–Eu pairs at 3.19 Å", "energy_meV_per_magnetic_atom": -52}, {"order": "parallel spins (no moment on Cu)", "energy_meV_per_magnetic_atom": 0}]}, "ground_state": {"method": "r²SCAN", "program": "dft", "energy_above_hull_meV_per_atom": 0}, "notes_on_the_results": {"notes": ["By their coarse meshes of k-points, the list's energies can be several meV off.", "Its Eu has a moment of about 6 μB, which marks it as trivalent, or nearly so. The real trivalent ion has no moment in its ground state, since its orbital moment, which is left out here, cancels its spin. r²SCAN also puts its one empty majority-spin 4f level at or just above the Fermi level, which closes any real gap or makes it far too narrow.", "Spins are opposed in all of the Cu–Eu pairs at 3.18 Å and in all at 3.23 Å. The pairs of Cu spins that O bridges at over 140° are Cu–O–Cu at 3.85 Å (167 to 171°), all opposed.", "This is the lowest state found from 22 collinear starts. The list's distances and energies, per magnetic atom, are from rougher runs with fewer k-points, on the structure relaxed from parallel spins. With the two compared states relaxed and with the full k-points, this state lies 63 meV per magnetic atom below parallel spins. The list leaves out further states, from −50 up. The atoms that count as magnetic here are all of the Eu and half of the Cu."]}}